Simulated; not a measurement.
{"formula": "Ba2FeInO5", "space_group": "Imma", "property": "phonon spectrum", "method": {"name": "harmonic phonons by finite displacements in r²SCAN+U", "program": "The DFT code for the forces and phonopy 4.13 for the interpolation, with our own scripts for the force constants and sums", "known_error": "In our tests of r²SCAN on magnetic insulators, mostly with a U, the highest optical frequency at Γ, without any longitudinal shift, was typically 1% from the measured one and at worst 35% (17 crystals), and the entropy, which lacks the spins' part, up to 22% too low (4)."}, "notes": ["The force constants are from frozen waves at 5 distinct wavevectors, on a superlattice that is at least 11 Å across.", "The LO–TO splitting is from Born charges and ε∞ found by perturbation theory with PBEsol+U, on the crystal as relaxed in PBEsol+U, with a U of 3.5 eV on Fe, so the longitudinal modes and the highest frequency are less sure than the rest.", "The optical frequencies at Γ are without the shift of the longitudinal modes.", "The sums over the modes are given whether or not the crystal survives to each temperature, and leave out anharmonicity, thermal expansion and the spins' part.", "An instability between the calculated wavevectors could be missed, as could a weak one to a uniform strain.", "The Debye temperature is that of a Debye spectrum with the same mean frequency, and can lie far from the usual one, which rests on the sound waves.", "The dispersion's lines are in the reciprocal axes of the conventional cell, and run from Γ up to the wave that doubles the primitive cell. A point with * is interpolated, which is least sure for the lowest branches, and can make a real mode imaginary. At ζ = 0 the longitudinal modes have their shift for that direction.", "Wavevectors q are in the reciprocal axes of the conventional cell. After ≡ comes the shortest equivalent one.", "The remaining notes are on the crystal's structure and ground state.", "In our tests on oxides, the gap in r²SCAN with a U missed measured ones by 0.5 eV on average, and was about as often too wide as too narrow.", "r²SCAN+U can choose the wrong magnetic order, or give one to a crystal that really has none."], "structure": {"cell": {"a": 5.956, "b": 15.681, "c": 6.125}, "sites": [["Ba", "8h", 0, 0.1183, 0.5043], ["Fe", "4e", 0, 0.25, 0.0613], ["In", "4a", 0, 0, 0], ["O", "4c", 0.25, 0.25, 0.25], ["O", "8g", 0.25, 0.0124, 0.25], ["O", "8h", 0, 0.1436, 0.9293]], "relaxed_in": "r²SCAN+U (U = 2.5 eV on Fe)", "starting_structure": "a guess, made by putting other elements into another crystal's structure, and relaxing or resizing it with learned potentials"}, "values": {"has_imaginary_modes": false, "highest_frequency_cm-1": 771, "optical_frequencies_at_gamma_cm-1": [62, 67, 84, 88, 88, 91, 104, 104, 109, 114, 123, 134, 135, 138, 138, 145, 149, 155, 159, 172, 183, 189, 229, 235, 240, 246, 246, 248, 252, 256, 267, 274, 277, 287, 288, 288, 299, 326, 341, 351, 374, 380, 536, 550, 560, 587, 634, 662, 663, 670, 766], "highest_longitudinal_frequency_at_gamma_cm-1": 768, "frequencies_at_zone_boundary_cm-1": {"q = (0, 0, 1) ≡ (0, 1, 0)": [44, 45, 56, 68, 76, 81, 84, 87, 87, 105, 108, 110, 117, 124, 124, 128, 132, 135, 138, 148, 151, 173, 180, 192, 205, 234, 239, 240, 242, 248, 252, 256, 258, 259, 266, 271, 279, 284, 296, 324, 341, 343, 374, 389, 404, 536, 550, 552, 614, 656, 662, 663, 710, 766], "q = (0, 1/2, 1/2)": [53, 56, 68, 68, 69, 71, 84, 88, 91, 99, 100, 110, 110, 116, 118, 127, 141, 149, 153, 163, 166, 175, 184, 186, 203, 208, 212, 224, 230, 232, 238, 263, 267, 273, 278, 280, 286, 286, 305, 333, 336, 366, 375, 394, 476, 476, 559, 581, 604, 658, 662, 662, 673, 771], "q = (1/2, 1/2, 0)": [63, 63, 72, 72, 82, 82, 95, 95, 99, 99, 108, 108, 126, 126, 140, 140, 149, 149, 173, 173, 187, 187, 189, 189, 206, 206, 225, 225, 233, 233, 240, 240, 253, 253, 288, 288, 301, 301, 316, 316, 339, 339, 374, 374, 488, 488, 558, 558, 607, 607, 666, 666, 748, 748], "q = (1/2, 0, 1/2)": [65, 70, 75, 79, 80, 83, 86, 93, 95, 101, 102, 116, 119, 126, 132, 135, 136, 151, 162, 164, 188, 192, 203, 205, 205, 210, 213, 228, 229, 232, 245, 257, 262, 266, 271, 271, 295, 298, 298, 312, 359, 370, 376, 389, 532, 540, 544, 544, 602, 619, 636, 658, 746, 746]}, "dispersion_cm-1": {"(ζ, 0, 0)": {"ζ = 0": [0, 0, 0, 62, 67, 84, 88, 88, 91, 103, 109, 114, 123, 133, 134, 135, 138, 138, 149, 149, 155, 159, 172, 183, 189, 229, 235, 246, 246, 248, 248, 256, 267, 274, 277, 287, 288, 288, 299, 326, 337, 341, 351, 374, 380, 550, 558, 560, 587, 634, 663, 670, 702, 766], "ζ = 1/2*": [61, 65, 70, 73, 84, 88, 90, 92, 98, 103, 104, 114, 122, 126, 135, 143, 151, 153, 172, 173, 183, 189, 189, 194, 205, 209, 210, 232, 233, 234, 236, 246, 247, 257, 288, 290, 290, 310, 312, 318, 329, 357, 359, 381, 488, 488, 557, 557, 599, 620, 652, 675, 748, 748], "ζ = 1": [44, 45, 56, 68, 76, 81, 84, 87, 87, 105, 108, 110, 117, 124, 124, 128, 132, 135, 138, 148, 151, 173, 180, 192, 205, 234, 239, 240, 242, 248, 252, 256, 258, 259, 266, 271, 279, 284, 296, 324, 341, 343, 374, 389, 404, 536, 550, 552, 614, 656, 662, 663, 710, 766]}, "(0, ζ, 0)": {"ζ = 0": [0, 0, 0, 62, 67, 84, 88, 88, 91, 104, 106, 109, 114, 126, 134, 135, 138, 138, 145, 149, 155, 172, 183, 187, 189, 232, 235, 240, 246, 246, 249, 252, 256, 267, 274, 277, 287, 288, 299, 326, 337, 341, 374, 380, 397, 536, 550, 560, 587, 662, 663, 670, 701, 766], "ζ = 1/2*": [28, 28, 52, 60, 71, 77, 84, 87, 89, 105, 105, 111, 119, 128, 131, 133, 135, 137, 137, 150, 151, 176, 180, 190, 194, 232, 236, 239, 246, 248, 252, 253, 255, 265, 268, 273, 286, 291, 293, 325, 340, 341, 374, 385, 401, 536, 551, 554, 600, 662, 663, 664, 705, 766], "ζ = 1": [44, 45, 56, 68, 76, 81, 84, 87, 87, 105, 108, 110, 117, 124, 124, 128, 132, 135, 138, 148, 151, 173, 180, 192, 205, 234, 239, 240, 242, 248, 252, 256, 258, 259, 266, 271, 279, 284, 296, 324, 341, 343, 374, 389, 404, 536, 550, 552, 614, 656, 662, 663, 710, 766]}, "(0, 0, ζ)": {"ζ = 0": [0, 0, 0, 62, 67, 84, 88, 90, 91, 103, 104, 109, 114, 123, 134, 135, 138, 140, 145, 149, 159, 171, 172, 183, 189, 229, 235, 240, 246, 246, 248, 252, 267, 274, 277, 279, 287, 288, 299, 326, 341, 351, 359, 374, 380, 536, 560, 570, 634, 638, 662, 663, 670, 768], "ζ = 1/2*": [53, 56, 68, 68, 69, 71, 83, 89, 92, 95, 105, 106, 110, 118, 120, 127, 134, 156, 158, 159, 161, 183, 183, 188, 197, 204, 214, 225, 225, 237, 241, 259, 266, 273, 281, 282, 283, 285, 305, 336, 338, 357, 385, 390, 476, 476, 562, 572, 620, 640, 662, 669, 674, 771], "ζ = 1": [44, 45, 56, 68, 76, 81, 84, 87, 87, 105, 108, 110, 117, 124, 124, 128, 132, 135, 138, 148, 151, 173, 180, 192, 205, 234, 239, 240, 242, 248, 252, 256, 258, 259, 266, 271, 279, 284, 296, 324, 341, 343, 374, 389, 404, 536, 550, 552, 614, 656, 662, 663, 710, 766]}}, "density_of_states": {"bin_width_cm-1": 40, "percent_of_modes": [0, 8, 15, 12, 9, 9, 11, 8, 4, 5, 1, 1, 1, 4, 1, 3, 4, 1, 1, 1]}, "mean_frequency_cm-1": 270, "mean_frequency_by_element_cm-1": {"Ba": 103, "Fe": 285, "In": 174, "O": 352}, "debye_temperature_of_the_mean_frequency_K": 517, "widest_gap_cm-1": 6, "branch_groups": [{"branches": 48, "range_cm-1": [0, 581], "kinetic_energy_percent": {"O": 51, "Ba": 25, "In": 12, "Fe": 11}}, {"branches": 6, "range_cm-1": [587, 771], "kinetic_energy_percent": {"O": 88, "Fe": 11}}], "zero_point_energy_meV_per_atom": 50.1, "vibrational_free_energy_meV_per_atom": {"50 K": 50, "100 K": 47, "200 K": 33, "298 K": 10, "600 K": -101, "1000 K": -304}, "vibrational_entropy_J_per_K_mol_atoms": {"50 K": 2.5, "100 K": 8.3, "200 K": 18.7, "298 K": 26.6, "600 K": 42.4, "1000 K": 54.8}, "isochoric_heat_capacity_J_per_K_mol_atoms": {"50 K": 5.2, "100 K": 11.7, "200 K": 18.2, "298 K": 21.0, "600 K": 23.8, "1000 K": 24.5}, "isochoric_specific_heat_at_298_K_J_per_g_K": 0.36, "mean_on_site_force_constant_N_per_m": {"Ba": 102, "Fe": 354, "In": 253, "O": 151}, "rms_displacement_along_one_axis_at_298_K_Å": {"Ba": 0.086, "Fe": 0.07, "In": 0.069, "O": 0.106}, "rms_displacement_along_one_axis_at_0_K_Å": {"Ba": 0.037, "Fe": 0.038, "In": 0.033, "O": 0.064}, "rms_displacement_by_axis_at_298_K_Å": {"Ba": {"a": 0.092, "b": 0.082, "c": 0.085}, "Fe": {"a": 0.069, "b": 0.067, "c": 0.072}, "In": {"a": 0.061, "b": 0.082, "c": 0.061}, "O": {"a": 0.113, "b": 0.1, "c": 0.103}}}, "ground_state": {"method": "r²SCAN+U", "program": "dft", "energy_above_hull_meV_per_atom": 0, "magnetic_order": "antiferromagnetic"}, "notes_on_the_results": {"notes": ["The zone's boundary is listed only where a wave doubles the cell. The softest mode there has 69% of its kinetic energy on Ba and 24% on In, and moves the atoms mostly along a. Ba moves furthest.", "The forces are those of its calculated antiferromagnetic order at 0 K.", "The remaining notes are on the crystal's structure and ground state.", "The crystal's relaxation began in space group Ima2 with 18 atoms in the primitive cell, and ended within 0.03 Å of the higher symmetry of space group Imma."]}, "run_times": {"this_property": ["r²SCAN+U single point, 80 runs (spin-polarised): from 20 s (36 atoms, 36 k-points) to 71 s (72 atoms, 18 k-points) on 16 vCPUs (AMD EPYC), summing to 57 min.", "PBEsol+U single point (36 atoms, 18 k-points, spin-polarised): 30 s on 4 vCPUs (AMD EPYC).", "PBEsol+U single point (36 atoms, 72 k-points, spin-polarised): 26 s on 16 vCPUs (AMD EPYC).", "PBEsol+U relaxation (36 atoms, 18 k-points, spin-polarised, 6 steps): 22 s on 16 vCPUs (AMD EPYC).", "PBEsol+U single point with band energies, 2 runs (36 atoms, 72 k-points, spin-polarised): 22 s (bands at 4 k-points) and 50 s (bands at 48 k-points) on 16 vCPUs (AMD EPYC).", "PBEsol+U DFPT permittivity and Born charges with their ground state (36 atoms, 32 k-points, further k-points of its own for the field's response, spin-polarised): 2.2 min on 16 vCPUs (AMD EPYC).", "phonopy, phonon spectrum and thermal properties from given force constants (18 atoms): 7 s on 4 vCPUs (AMD EPYC).", "phonopy, phonon density of states from given force constants (18 atoms): 4 s on 4 vCPUs (AMD EPYC).", "phonopy, phonon dispersion from given force constants (18 atoms): 1 s on 4 vCPUs (AMD EPYC).", "Together these used 16 vCPU-hours."]}}